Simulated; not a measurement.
{"formula": "MgAuAl2", "space_group": "Cmcm", "property": "Bader charges", "method": {"name": "r²SCAN, with Bader's analysis of the density", "program": "our DFT code", "known_error": "In our tests on over 100 crystals, our DFT code's and VASP's mean charges of an element differed by 0.01 e in the median, and by about 0.3 e at most, in perchlorates, where our DFT code's match a calculation with all the electrons."}, "notes": ["A Bader charge is not an oxidation state: in a salt it's usually smaller, and in an alloy it also counts how the atoms share the space.", "Our own script averages the atoms' charges, and gives any maximum of the density on a bond between two like atoms of a non-metal or metalloid to those atoms.", "Electrons between the atoms, as in an electride, count as an atom's unless the density has a maximum there.", "The values leave out spin–orbit coupling."], "values": {"mean_charges_e": {"Mg": 1.6, "Au": -3.73, "Al": 1.07}, "mean_basin_volumes_Å3": {"Mg": 6.5, "Au": 38.5, "Al": 13.3}}, "structure": {"cell": {"a": 4.11, "b": 9.387, "c": 7.439}, "sites": [["Mg", "4c", 0, 0.0698, 0.25], ["Au", "4c", 0, 0.7832, 0.25], ["Al", "8f", 0, 0.36, 0.0514]], "relaxed_in": "r²SCAN", "starting_structure": "a calculated one from the Alexandria database"}, "ground_state": {"method": "r²SCAN", "program": "our DFT code", "energy_above_hull_meV_per_atom": 0, "magnetic_order": "none"}, "run_times": {"this_property": ["Our DFT code, r²SCAN single point with Bader charges (8 atoms, 800 k-points): 24 s on 4 vCPUs (AMD EPYC)."]}}